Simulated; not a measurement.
{"formula": "Rb2MgSiS4", "space_group": "Fddd", "property": "spin–orbit splittings at the band edges", "method": {"name": "r²SCAN with spin–orbit coupling", "program": "dft", "known_error": "In our tests on 11 semiconductors with no atom heavier than tellurium, r²SCAN's split-off energies were typically 5% under the measured ones (in Carrier and Wei, arXiv:cond-mat/0403409), while its gaps are usually too narrow, and its spin splittings have had only one test against measurement (Sakano et al., arXiv:1205.3005)."}, "notes": ["The bands, and so the gap, were made self-consistent with spin–orbit coupling, with no atom moved.", "The crystal has an inversion, which with time reversal keeps every level twofold, so no band's spins are split.", "The remaining notes are on the crystal's structure and ground state.", "The gap in r²SCAN+rVV10 is typically 20 to 30% too narrow, by our tests."], "values": {"r²SCAN_gap_without_the_coupling_eV": 3.59, "r²SCAN_gap_with_the_coupling_eV": 3.59, "valence_top_at": "Γ", "conduction_bottom_at": "Γ", "valence_spin_splitting_meV": 0, "valence_spin_splitting_coefficient_α_eV_Å": 0, "conduction_spin_splitting_meV": 0, "conduction_spin_splitting_coefficient_α_eV_Å": 0}, "structure": {"origin_choice": 2, "cell": {"a": 5.804, "b": 13.172, "c": 23.694}, "sites": [["Rb", "16g", 0.125, 0.125, 0.303], ["Mg", "8a", 0.125, 0.125, 0.125], ["Si", "8b", 0.125, 0.125, 0.625], ["S", "32h", 0.0904, 0.2803, 0.824]], "relaxed_in": "r²SCAN+rVV10", "starting_structure": "a calculated one from the Alexandria database"}, "ground_state": {"method": "r²SCAN+rVV10", "program": "dft", "energy_above_hull_meV_per_atom": 58, "magnetic_order": "none"}, "notes_on_the_results": {"notes": ["Without the coupling, neither edge is a threefold level that lies clear of the other bands, so no split-off energy is given."]}, "run_times": {"this_property": ["r²SCAN single point, 2 runs (16 atoms): 11 s (20 k-points) and 22 s (120 k-points) on 4 vCPUs (Intel Xeon).", "r²SCAN single point with band energies (16 atoms, 20 k-points, bands at 42 k-points): 19 s on 16 vCPUs (Intel Xeon).", "r²SCAN single point with band energies (16 atoms, 20 k-points, bands at 9 k-points): 12 s on 4 vCPUs (Intel Xeon).", "r²SCAN+SOC single point with band energies (16 atoms, 20 k-points, with a search for the band edges over many further k-points): 18 s on 16 vCPUs (Intel Xeon).", "Together these used 13 vCPU-minutes."]}}